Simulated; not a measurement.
{"formula": "ZrSnTe4", "space_group": "Cmc2_1", "property": "Bader charges", "method": {"name": "r²SCAN+rVV10, with Bader's analysis of the density", "program": "our DFT code", "known_error": "In our tests on over 100 crystals, our DFT code's and VASP's mean charges of an element differed by 0.01 e in the median, and by about 0.3 e at most, in perchlorates, where our DFT code's match a calculation with all the electrons."}, "notes": ["Sites are numbered by element in the order of the structure's list, and are given only where an element's atoms differ by 0.05 e or more.", "A Bader charge is not an oxidation state: in a salt it's usually smaller, and in an alloy it also counts how the atoms share the space.", "Our own script averages the atoms' charges, and gives any maximum of the density on a bond between two like atoms of a non-metal or metalloid to those atoms.", "The values leave out spin–orbit coupling."], "caution": "The crystal's structure or ground state is in some doubt; see the notes after the results.", "values": {"mean_charges_e": {"Zr": 1.68, "Sn": 0.52, "Te": -0.55}, "charges_of_unlike_sites_e": {"Te1": -0.58, "Te2": -0.81, "Te3": -0.43, "Te4": -0.38}, "mean_basin_volumes_Å3": {"Zr": 15.2, "Sn": 24.0, "Te": 38.2}}, "structure": {"cell": {"a": 4.075, "b": 16.439, "c": 11.46}, "sites": [["Zr", "4a", 0, 0.1497, 0], ["Sn", "4a", 0, 0.2754, 0.1899], ["Te", "4a", 0, 0.1099, 0.7364], ["Te", "4a", 0, 0.2256, 0.4306], ["Te", "4a", 0, 0.4, 0.6811], ["Te", "4a", 0, 0.4821, 0.4737]], "relaxed_in": "r²SCAN+rVV10", "starting_structure": "a calculated one, made by putting other elements into a structure from the Materials Project or the Crystallography Open Database and relaxing it with the learned potential PET-OMat"}, "ground_state": {"method": "r²SCAN+rVV10", "program": "our DFT code", "energy_above_hull_meV_per_atom": 5, "magnetic_order": "none"}, "notes_on_the_results": {"notes": ["The remaining notes are on the crystal's structure and ground state.", "In r²SCAN+rVV10, a gap as narrow as this crystal's is often half the real one, or less."]}, "run_times": {"this_property": ["Our DFT code, r²SCAN+rVV10 single point with Bader charges (12 atoms, 120 k-points): 49 s on 4 vCPUs (AMD EPYC)."]}}